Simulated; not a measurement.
{"formula": "FeCo2SnN", "space_group": "P4/mmm", "property": "plasma frequency and Fermi velocity", "method": {"name": "r²SCAN", "program": "The DFT code and BoltzTraP2 26.3.1", "known_error": "In our tests on 28 metals, its plasma frequencies missed the measured ones by 13% in the median and were mostly too high, most of all in the magnets Fe and FeSn, at 1.7 and 2.6 times the measured."}, "notes": ["BoltzTraP2 interpolated the bands from 320 irreducible k-points. The sums over the Fermi surface are at 300 K, without spin–orbit coupling. The plasma frequency is Drude's, unscreened. All electrons are taken to have one mean free path λ, which isn't calculated. Correlations that make electrons heavier are left out.", "These are the figures of the magnetic order that is given, and can change much with that order.", "The remaining notes are on the crystal's structure and ground state.", "r²SCAN can give a metal moments that are too large, or that the real one lacks, and can choose the wrong order.", "r²SCAN puts the magnetic metals Cr, Fe and Co too low in energy beside many of their compounds, so this crystal's energy above the hull may be too high."], "caution": "The crystal's structure or ground state is in some doubt; see the notes after the results.", "structure": {"cell": {"a": 3.842, "c": 3.882}, "sites": [["Fe", "1a", 0, 0, 0], ["Co", "2e", 0, 0.5, 0.5], ["Sn", "1c", 0.5, 0.5, 0], ["N", "1b", 0, 0, 0.5]], "relaxed_in": "r²SCAN", "starting_structure": "a calculated one from the Alexandria database"}, "values": {"plasma_frequency_eV": 2.58, "rms_fermi_velocity_1e5_m_per_s": 3.3, "resistivity_times_mean_free_path_1e-16_ohm_m2": 25.5, "lowest_plasma_frequency_eV": 2.3, "highest_plasma_frequency_eV": 3.07, "resistivity_times_mean_free_path_along_best_axis_1e-16_ohm_m2": 18.3, "resistivity_times_mean_free_path_along_worst_axis_1e-16_ohm_m2": 31.6, "spin_polarisation_of_current_percent": 5}, "ground_state": {"method": "r²SCAN", "program": "dft", "energy_above_hull_meV_per_atom": 169, "magnetic_order": "ferrimagnetic", "kind_of_order_is_decided_in_this_method": false}, "notes_on_the_results": {"notes": ["The plasma frequency is 2.30 eV in the ab plane and 3.07 along c, with a root mean square of 2.58.", "The resistivity times λ is 31.6 × 10⁻¹⁶ Ω m² in the ab plane and 18.3 along c, with a harmonic mean of 25.5.", "The mean plasma frequency is 1.87 eV for the majority spin and 1.78 eV for the minority spin, which add in squares. In these sums the two spins have 0.16 and 0.11 states per eV and atom, with root-mean-square velocities of 3.06 and 3.63 × 10⁵ m/s. With one relaxation time, the current's spin polarisation is 5%, in favour of the majority spin.", "The remaining notes are on the crystal's structure and ground state.", "The magnetic order is undecided, since the lowest states are too close to rank with confidence."]}, "run_times": {"this_property": ["r²SCAN single point with band energies (5 atoms, 1,568 k-points, bands at 128 k-points, spin-polarised): 10 s on 4 vCPUs (AMD EPYC).", "r²SCAN single point with band energies, 2 runs (5 atoms, 1,568 k-points, bands at 320 k-points, spin-polarised): 11 s each on 16 vCPUs (AMD EPYC).", "BoltzTraP2, band interpolation and Boltzmann transport, 2 runs (5 atoms, 9 bands): 6 s (128 irreducible k-points) and 6 s (320 irreducible k-points) on 4 vCPUs (Intel Xeon).", "Together these used 7.3 vCPU-minutes."]}}